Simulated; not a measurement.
{"formula": "Ba7Ga(BO3)6", "space_group": "R-3", "property": "relaxed structure and formation energy", "method": {"name": "r²SCAN", "program": "dft", "known_error": "On oxides and halides in our tests, it missed measured formation enthalpies by 0.07 eV per atom and volumes by 1% on average. Its competing phases and elements may have used any of our builds. Put on one zero, their energies agreed within 0.13 meV per atom in nine of ten, but about one magnetic run in fifty ended in another state."}, "notes": ["A learned potential took the relaxation's first steps, and DFT finished it. No distortion of lower symmetry was looked for, except any that an order of spins or orbitals brings, so the crystal may be unstable against one.", "The hull is built from a list of measured and predicted phases of these elements, in the same method. Most of those were relaxed by a learned potential and then loosely by DFT, which in a few left the potential's cell as it was.", "The states at the Fermi level are averaged over about 0.1 eV.", "A label such as Ba1 counts that element's sites, in the structure's order.", "The formation energy is relative to bcc Ba, α-Ga, α-rhombohedral B and O₂ molecules.", "Our list of phases has no other structure of this formula, so none was compared.", "Without a U, r²SCAN can turn an insulating oxide or halide with moments into a metal.", "r²SCAN can give a metal moments that are too large, or that the real one lacks, and can choose the wrong order."], "caution": "Some of these results are doubtful; see the notes after them.", "values": {"formation_energy_eV_per_atom": -2.872, "energy_above_hull_meV_per_atom": 11, "cohesive_energy_eV_per_atom": 6.17, "band_gap_eV": 0.0, "states_at_fermi_level_per_eV_per_atom": 0.39, "unenhanced_sommerfeld_coefficient_mJ_per_K2_per_mol_of_atoms": 0.91, "density_g_per_cm3": 4.89, "volume_Å3_per_atom": 14.69, "magnetic_order": "ferromagnetic", "kind_of_order_is_decided_in_this_method": false, "net_moment_μB_per_formula_unit": 1.0, "dimensions_of_bonding": 3, "is_polar": false, "nearest_neighbours_Å": {"B–O": 1.37, "Ga–O": 2.01, "Ba–O": 2.63}, "neighbours": {"Ba1": "6 O at 2.65 Å [BaO₆ octahedron, angles 85 to 95°]", "Ba2": "9 O at 2.63 to 3.09 Å", "Ga": "6 O at 2.01 Å [GaO₆ octahedron, angles 84 to 96°]", "B": "3 O (2 at 1.37 and 1 at 1.39 Å)", "O1": "1 B at 1.37 Å and 4 Ba at 2.79 to 3.09 Å", "O2": "1 B at 1.39 Å, 1 Ga at 2.01 Å (B–O–Ga 141°) and 3 Ba (1 at 2.76, 1 at 2.84 and 1 at 3.07 Å)", "O3": "1 B at 1.37 Å and 3 Ba (1 at 2.63, 1 at 2.65 and 1 at 2.67 Å)"}, "shortest_distances_of_other_pairs_Å": {"Ba–B": 3.09, "Ba–Ga": 3.59}, "lowest_mixture_of_other_formulas": [{"formula": "Ba3Ga(BO3)3", "space_group": "R-3", "share_of_atoms": 0.5, "formation_energy_eV_per_atom": -2.847, "structure_is_by_analogy": true}, {"formula": "Ba3(BO3)2", "space_group": "C2/c", "share_of_atoms": 0.43, "formation_energy_eV_per_atom": -3.026, "structure_is_from": "our own calculations"}, {"formula": "BaB2O4", "space_group": "P2_1/c", "share_of_atoms": 0.055, "formation_energy_eV_per_atom": -2.903, "structure_is_from": "our own calculations"}, {"formula": "O2", "space_group": "C2/m", "share_of_atoms": 0.016, "formation_energy_eV_per_atom": -0.028, "structure_is_from": "the Materials Project"}], "energy_above_that_mixture_meV_per_atom": 11}, "structure": {"cell": {"a": 13.039, "c": 9.58}, "sites": [["Ba", "3a", 0, 0, 0], ["Ba", "18f", 0.042, 0.4711, 0.2999], ["Ga", "3b", 0, 0, 0.5], ["B", "18f", 0.0582, 0.19, 0.2551], ["O", "18f", 0.0069, 0.2529, 0.2062], ["O", "18f", 0.0359, 0.1463, 0.3913], ["O", "18f", 0.0388, 0.8647, 0.1728]], "relaxed_in": "r²SCAN", "before_relaxation": {"source": "a guess, made by putting other elements into another crystal's structure, and relaxing or resizing it with learned potentials", "space_group": "R-3", "cell": {"a": 13.011, "c": 9.596}, "sites": [["Ba", "3a", 0, 0, 0], ["Ba", "18f", 0.0406, 0.4689, 0.3006], ["Ga", "3b", 0, 0, 0.5], ["B", "18f", 0.0552, 0.1886, 0.2547], ["O", "18f", 0.0039, 0.2517, 0.2053], ["O", "18f", 0.0319, 0.145, 0.3909], ["O", "18f", 0.04, 0.8665, 0.1742]]}}, "notes_on_the_results": {"notes": ["Through its 6 O, Ba1 shares corners with 12 Ba (Ba–O–Ba 109 to 132°) and 6 B. Through its 9 O, Ba2 shares faces with 2 Ba and 1 Ga, edges with 5 Ba and 3 B, and corners with 6 Ba and 3 B. Through its 6 O, Ga shares faces with 6 Ba, and corners with 6 B. Through its 3 O, B shares edges with 3 Ba, and corners with 4 Ba and 1 Ga.", "The relaxed crystal is itself among the listed phases, one built by analogy with a form of Ba₇SnB₆O₁₈.", "The magnetic order is undecided, since the lowest states are too close to rank with confidence.", "Its Fermi level lies less than 0.1 eV below a gap of about 4.8 eV, with 1 hole between them for every 32 atoms. A functional without exact exchange, or a high symmetry, can spread out a carrier that the real crystal traps."]}, "run_times": {"relaxation_and_ground_state": ["The learned potential PET-MAD, first guess at the structure, which DFT may not use (32 atoms): 18 s on 4 vCPUs (AMD EPYC).", "r²SCAN single point, 6 runs (32 atoms): from 8 s (54 k-points, spin-polarised, light settings) to 23 s (6×6×6 k-mesh, spin-polarised) on 16 vCPUs (AMD EPYC), summing to 81 s.", "r²SCAN relaxation, 2 runs (32 atoms, 100 k-points): 13 s (3 steps) and 28 s (spin-polarised, 6 steps) on 16 vCPUs (AMD EPYC).", "r²SCAN single point, 6 runs: from 13 s (32 atoms, 54 k-points, spin-polarised, light settings) to 21 s (32 atoms, 6×6×6 k-mesh) on 16 vCPUs (AMD EPYC), summing to 97 s.", "r²SCAN single point with band energies, 2 runs (32 atoms, 6×6×6 k-mesh, spin-polarised): 33 s (bands at 18 k-points) and 60 s (bands at 97 k-points) on 16 vCPUs (AMD EPYC).", "Together these used 84 vCPU-minutes."]}}